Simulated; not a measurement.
{"material": "amorphous SiO₂/largely crystalline HfO₂ with an oxide layer of 50% Dy and 50% W", "family": "dipole layers between amorphous silica and largely crystalline hafnia", "design": {"dopant": "Dy", "codopant": "W", "share": 50}, "added_cations_1e14_per_cm2": {"Dy": 3.63, "W": 3.63}, "method": "Learned potentials made this structure. NEP89 quenched the two films, and PET-MAD relaxed them, and then, with every mass set to 25 u, melted the middle of the stack at 5000 K, held it at 3200 K for 4.5 ps, cooled it to 1400 K in 9 ps and then to 100 K, and relaxed it. r²SCAN in our DFT code at 500 eV (PAW, Γ point, dipole correction) then relaxed it for up to 12 steps, towards 0.12 eV/Å. Atoms tagged 0 stayed where the potentials put them, and those tagged 2 moved as one body. The undoped stacks' and crystalline oxides' values were calculated beforehand in our DFT code, with the same PAW files. A threshold shift is the vacuum step of a blank, which is the same stack with a layer of HfO₂, less this stack's. The learned potential is poor for open 4f shells, so it melted Y in place of Dy, and only the DFT relaxation tells the two apart. There Dy is trivalent, with its 4f electrons held in the core, so their levels are left out of the gap.", "check_against_measurements": "This method missed its check: for six elements, differences between mean shifts were 0.32 V off, where 0.25 was allowed and predicting no change gives 0.44. That supports a large change's direction, and not its size. The other quantities are unchecked. Measured with Dy alone, in other stacks: about −0.25 V from a 1 nm cap, of which an unknown share reached the interface (Van Elshocht et al., Journal of Vacuum Science and Technology B 27, 209, 2009). No measured shift was compared for W.", "limits": "There is no silicon channel, gate metal or fixed charge, and the layer was put at the interface by hand. The potentials have no explicit long-range electrostatics. PET-MAD's energies favour large dipoles more than r²SCAN's do, so it probably exaggerates differences between layers. The slab's free faces can set its gap. The melt's height is fixed by an assumed volume for each oxide, which the added thickness mostly repeats.", "note": "This is one small glass. Its step scatters from glass to glass by 0.6 to 1.2 V, depending on the layer, so only the mean of many is a prediction. A state's shares are as our DFT code divides it among the atoms, and another division would give other shares.", "caution": "Some of these results are doubtful; see the notes after them.", "zero_of_the_shifts": "The blank only adds HfO₂ to HfO₂, which should shift nothing, yet its vacuum step lies 0.26 ± 0.05 V from that of the stack with no layer, for an unknown cause. So the zero of these shifts is unsure by about that much, and those from the blank were mostly more negative than the measured ones.", "threshold_shift_of_all_cells_V": {"mean": -0.297, "standard_error": 0.073, "cells": 128, "mean_from_the_stack_with_no_layer": -0.032}, "r2SCAN": {"vacuum_step_hafnia_less_silica_eV": -2.731, "slab_gap_eV": 3.043, "highest_filled_state_shares": {"O": 0.94, "Si": 0.02, "Hf": 0.02, "Dy": 0.01, "W": 0.01}, "lowest_empty_state_shares": {"O": 0.46, "Si": 0.0, "Hf": 0.53, "Dy": 0.0, "W": 0.01}, "threshold_shift_V": 0.728, "largest_force_left_eV_per_angstrom": 0.107, "dopants": {"Dy": {"effective_coordination_number": 5.39, "oxygen_bond_angstrom": 2.295, "share_of_its_oxygens_on_Si": 0.28, "share_of_its_oxygens_on_Hf": 0.44}, "W": {"effective_coordination_number": 4.91, "oxygen_bond_angstrom": 1.871, "share_of_its_oxygens_on_Si": 0.16, "share_of_its_oxygens_on_Hf": 0.47}}, "Si_O_Si_bridges": 44, "oxygens_on_one_Si": 8, "O_O_bonds": 0}, "structure_from_the_learned_potentials": {"cell_angstrom": [10.5, 10.5, 31.0], "elements": "O O Si O Si Si Si O O O O Si O O O O O O O Si O Si O Si O Si Si O O Si O Si O O O O O Si O O Si O Si Si O O Si O O O O Si Si O O O Si O Si O O O O O O O O Si O Si Si O Hf O O Hf O Hf O O Hf O Hf O O O O O Hf Hf O O Hf O O O O Hf O O Hf O O O O O O O Hf Hf O O O O Hf O Hf O Hf Hf O O Hf Hf Hf O O Hf O O Hf O Hf O O O O Hf O Hf O O O O O O O Dy O O O O O O O O Dy W O W W Dy O W O O O Dy O O", "tags": "01110001101101101001010101101101101111000100010111111011000110001001110122111111122221211221121121211211112212212122222112221121222221112211212111111111111111111111111111", "positions_angstrom": [[1.367, 3.552, 9.516], [1.195, 4.7, 11.992], [6.971, 4.751, 10.044], [4.687, 4.938, 13.484], [2.68, 0.043, 7.721], [1.785, 3.06, 8.02], [7.221, 2.867, 6.405], [3.416, 10.228, 13.758], [9.07, 10.137, 11.364], [1.906, 1.447, 7.953], [7.058, 8.54, 11.686], [3.602, 8.813, 12.921], [5.672, 4.278, 9.108], [9.124, 10.209, 16.378], [5.095, 8.382, 13.404], [3.459, 10.0, 9.067], [5.364, 2.879, 11.971], [0.466, 3.497, 7.095], [2.461, 7.602, 9.047], [0.818, 1.491, 12.269], [6.526, 1.433, 6.004], [0.728, 7.698, 13.749], [8.234, 2.994, 7.757], [7.511, 9.935, 11.031], [9.153, 5.465, 7.027], [6.706, 8.152, 13.204], [6.315, 1.766, 12.634], [6.089, 9.77, 7.238], [4.741, 0.308, 16.28], [3.354, 0.08, 15.361], [8.081, 5.749, 9.346], [0.015, 9.425, 11.34], [2.126, 2.318, 11.788], [5.876, 3.805, 6.618], [0.49, 1.365, 13.846], [10.498, 8.155, 12.352], [6.05, 5.341, 11.254], [2.069, 3.755, 11.015], [10.291, 7.312, 8.34], [7.688, 7.738, 7.816], [4.943, 3.433, 7.929], [10.451, 8.303, 15.103], [8.811, 6.591, 8.148], [9.366, 3.856, 6.875], [3.839, 0.305, 6.574], [3.655, 8.625, 11.263], [5.399, 0.698, 6.97], [3.545, 4.418, 11.01], [1.093, 3.688, 14.604], [6.98, 6.608, 13.451], [2.325, 7.956, 13.502], [0.456, 4.665, 13.439], [8.812, 3.17, 12.044], [5.242, 8.067, 9.028], [7.975, 3.656, 10.74], [9.803, 2.52, 18.803], [3.756, 8.474, 9.599], [8.5, 3.417, 5.486], [6.584, 8.789, 8.405], [2.728, 9.347, 16.216], [9.421, 4.292, 13.053], [1.533, 9.385, 7.425], [3.312, 3.668, 7.718], [7.314, 9.8, 9.454], [7.793, 2.368, 13.007], [0.505, 9.265, 9.818], [5.182, 1.82, 8.161], [1.04, 2.135, 15.155], [6.572, 0.637, 11.5], [4.882, 4.429, 11.964], [1.046, 8.33, 8.604], [1.106, 10.475, 11.864], [8.376, 9.655, 23.98], [4.878, 0.59, 25.507], [2.629, 3.224, 20.623], [8.517, 6.799, 19.353], [7.65, 9.02, 14.264], [6.471, 7.032, 21.639], [7.06, 8.371, 20.361], [6.692, 6.886, 18.261], [10.359, 10.025, 20.281], [10.123, 5.523, 23.698], [1.371, 4.404, 23.984], [3.126, 0.267, 23.696], [3.124, 5.514, 23.689], [2.215, 6.281, 16.776], [10.126, 0.272, 23.688], [4.853, 9.632, 21.742], [0.676, 3.685, 19.819], [6.626, 6.99, 25.08], [1.374, 0.589, 25.508], [8.358, 3.795, 21.938], [5.884, 5.78, 14.844], [1.371, 3.031, 25.458], [4.824, 4.384, 21.938], [5.896, 3.397, 19.051], [4.871, 3.032, 25.462], [9.122, 1.851, 21.955], [3.123, 2.988, 23.502], [4.968, 7.077, 15.852], [6.573, 10.441, 20.57], [8.373, 5.842, 25.514], [1.397, 3.814, 18.004], [1.663, 9.913, 21.639], [6.738, 5.444, 20.363], [1.14, 4.7, 21.922], [10.124, 8.245, 23.501], [6.625, 8.244, 23.497], [10.455, 6.501, 21.681], [10.125, 6.993, 25.086], [4.875, 5.841, 25.503], [4.555, 5.725, 18.345], [10.126, 2.996, 23.5], [7.54, 1.775, 20.717], [3.126, 6.987, 25.077], [3.125, 8.24, 23.493], [10.126, 1.739, 25.082], [6.627, 0.271, 23.69], [6.626, 1.737, 25.086], [3.161, 1.446, 21.309], [8.603, 10.289, 21.844], [8.376, 0.589, 25.508], [1.375, 9.654, 23.979], [3.125, 1.737, 25.086], [3.183, 8.564, 20.979], [5.114, 1.724, 21.156], [8.374, 8.284, 25.454], [3.08, 5.307, 21.329], [4.874, 8.282, 25.451], [8.377, 3.031, 25.456], [4.874, 4.399, 23.983], [6.626, 5.518, 23.692], [8.375, 4.406, 23.986], [0.258, 1.715, 20.959], [3.101, 0.774, 19.55], [8.462, 6.683, 21.778], [1.377, 8.283, 25.452], [4.876, 9.653, 23.98], [7.726, 1.72, 17.187], [6.444, 3.443, 21.094], [1.377, 5.842, 25.51], [5.719, 10.396, 18.853], [6.62, 2.992, 23.505], [8.213, 4.995, 18.298], [8.666, 0.075, 19.194], [0.516, 6.134, 14.036], [10.045, 2.223, 11.558], [6.933, 0.348, 15.552], [2.311, 5.481, 19.521], [3.082, 8.383, 19.02], [0.518, 10.271, 18.455], [3.78, 3.584, 17.082], [0.029, 1.906, 16.39], [5.807, 1.162, 13.998], [2.488, 1.47, 15.547], [10.063, 5.441, 19.992], [1.328, 8.423, 17.451], [6.412, 4.992, 18.157], [10.113, 8.053, 20.255], [2.859, 4.969, 17.767], [8.618, 8.226, 16.028], [4.501, 1.627, 18.16], [6.286, 4.505, 16.442], [9.331, 1.119, 17.695], [7.043, 8.9, 16.723], [4.44, 6.916, 21.304], [9.445, 7.713, 17.661], [4.988, 8.317, 17.586], [7.993, 6.64, 15.683], [1.887, 7.094, 21.556]]}, "structure_after_r2SCAN": {"cell_angstrom": [10.5, 10.5, 31.0], "elements": "O O Si O Si Si Si O O O O Si O O O O O O O Si O Si O Si O Si Si O O Si O Si O O O O O Si O O Si O Si Si O O Si O O O O Si Si O O O Si O Si O O O O O O O O Si O Si Si O Hf O O Hf O Hf O O Hf O Hf O O O O O Hf Hf O O Hf O O O O Hf O O Hf O O O O O O O Hf Hf O O O O Hf O Hf O Hf Hf O O Hf Hf Hf O O Hf O O Hf O Hf O O O O Hf O Hf O O O O O O O Dy O O O O O O O O Dy W O W W Dy O W O O O Dy O O", "tags": "01110001101101101001010101101101101111000100010111111011000110001001110122111111122221211221121121211211112212212122222112221121222221112211212111111111111111111111111111", "positions_angstrom": [[1.367, 3.552, 9.516], [1.131, 4.814, 11.917], [6.949, 4.788, 10.037], [4.554, 5.04, 13.376], [2.68, 0.043, 7.721], [1.785, 3.06, 8.02], [7.221, 2.867, 6.405], [3.298, 10.348, 13.644], [9.047, 10.213, 11.351], [1.906, 1.447, 7.953], [6.976, 8.641, 11.637], [3.543, 8.9, 12.878], [5.672, 4.278, 9.108], [9.013, 10.403, 16.215], [5.044, 8.555, 13.409], [3.459, 10.0, 9.067], [5.337, 2.998, 11.878], [0.466, 3.497, 7.095], [2.461, 7.602, 9.047], [0.803, 1.572, 12.241], [6.526, 1.433, 6.004], [0.692, 7.794, 13.724], [8.234, 2.994, 7.757], [7.493, 10.022, 11.005], [9.153, 5.465, 7.027], [6.629, 8.262, 13.143], [6.251, 1.864, 12.544], [6.089, 9.77, 7.238], [4.686, 0.413, 16.138], [3.296, 0.197, 15.238], [8.081, 5.749, 9.346], [-0.008, 9.505, 11.311], [2.103, 2.436, 11.817], [5.876, 3.805, 6.618], [0.503, 1.422, 13.821], [10.465, 8.253, 12.338], [6.011, 5.446, 11.199], [2.034, 3.841, 10.992], [10.291, 7.312, 8.34], [7.688, 7.738, 7.816], [4.943, 3.433, 7.929], [10.433, 8.445, 15.063], [8.811, 6.591, 8.148], [9.366, 3.856, 6.875], [3.839, 0.305, 6.574], [3.636, 8.642, 11.25], [5.399, 0.698, 6.97], [3.494, 4.523, 10.923], [1.108, 3.798, 14.502], [6.873, 6.714, 13.377], [2.293, 8.028, 13.484], [0.411, 4.774, 13.373], [8.766, 3.218, 12.061], [5.242, 8.067, 9.028], [7.922, 3.695, 10.768], [9.65, 2.749, 18.638], [3.756, 8.474, 9.599], [8.5, 3.417, 5.486], [6.584, 8.789, 8.405], [2.711, 9.456, 16.104], [9.376, 4.354, 13.047], [1.533, 9.385, 7.425], [3.312, 3.668, 7.718], [7.314, 9.8, 9.454], [7.726, 2.425, 13.024], [0.505, 9.265, 9.818], [5.182, 1.82, 8.161], [1.03, 2.271, 15.084], [6.572, 0.76, 11.409], [4.824, 4.534, 11.868], [1.046, 8.33, 8.604], [1.086, 10.57, 11.797], [8.217, 9.898, 23.712], [4.719, 0.833, 25.239], [2.534, 3.46, 20.315], [8.347, 6.999, 19.126], [7.623, 9.147, 14.144], [6.296, 7.27, 21.386], [6.875, 8.612, 20.119], [6.498, 7.069, 18.074], [10.232, 10.221, 20.069], [9.964, 5.765, 23.431], [1.213, 4.646, 23.716], [2.967, 0.509, 23.428], [2.965, 5.757, 23.421], [2.056, 6.504, 16.527], [9.967, 0.515, 23.42], [4.708, 9.838, 21.52], [0.551, 3.925, 19.55], [6.467, 7.233, 24.813], [1.215, 0.832, 25.241], [8.211, 4.029, 21.686], [5.73, 5.888, 14.726], [1.212, 3.274, 25.19], [4.651, 4.627, 21.689], [5.678, 3.569, 18.856], [4.712, 3.275, 25.194], [8.997, 2.1, 21.661], [2.965, 3.231, 23.234], [4.815, 7.178, 15.73], [6.408, 10.685, 20.364], [8.214, 6.085, 25.247], [1.281, 3.977, 17.728], [1.485, 10.126, 21.438], [6.548, 5.647, 20.16], [1.002, 4.907, 21.656], [9.966, 8.488, 23.234], [6.466, 8.486, 23.23], [10.301, 6.714, 21.412], [9.967, 7.235, 24.818], [4.716, 6.084, 25.236], [4.352, 5.882, 18.226], [9.967, 3.239, 23.233], [7.378, 2.01, 20.478], [2.967, 7.23, 24.809], [2.966, 8.483, 23.225], [9.968, 1.982, 24.814], [6.468, 0.514, 23.422], [6.467, 1.98, 24.818], [2.983, 1.7, 21.102], [8.451, 10.537, 21.6], [8.217, 0.832, 25.24], [1.216, 9.897, 23.712], [2.966, 1.98, 24.818], [3.027, 8.802, 20.745], [4.946, 1.936, 21.038], [8.216, 8.527, 25.186], [2.93, 5.551, 21.016], [4.715, 8.525, 25.183], [8.218, 3.274, 25.188], [4.716, 4.642, 23.715], [6.467, 5.761, 23.424], [8.216, 4.649, 23.718], [0.185, 1.945, 20.754], [2.979, 0.939, 19.381], [8.299, 6.923, 21.498], [1.218, 8.525, 25.184], [4.718, 9.896, 23.712], [7.641, 1.964, 16.94], [6.27, 3.652, 20.872], [1.218, 6.084, 25.242], [5.576, 10.705, 18.656], [6.461, 3.235, 23.237], [8.02, 5.174, 18.112], [8.547, 0.303, 18.98], [0.438, 6.237, 13.985], [10.006, 2.291, 11.567], [6.856, 0.528, 15.409], [2.054, 5.688, 19.245], [2.919, 8.572, 18.806], [0.413, 10.468, 18.269], [3.636, 3.842, 16.755], [-0.022, 2.08, 16.281], [5.648, 1.239, 13.855], [2.469, 1.597, 15.531], [9.898, 5.655, 19.744], [1.172, 8.592, 17.264], [6.223, 5.183, 17.983], [9.972, 8.269, 20.043], [2.707, 5.18, 17.496], [8.492, 8.404, 15.877], [4.279, 1.838, 17.912], [6.15, 4.619, 16.286], [9.211, 1.334, 17.507], [6.92, 9.065, 16.571], [4.277, 7.156, 21.014], [9.317, 7.919, 17.524], [4.8, 8.553, 17.355], [7.918, 6.801, 15.568], [1.735, 7.319, 21.305]]}, "notes_on_the_results": {"known_limit": "Where our DFT code holds a lanthanide's 4f shell in the core, it uses pslibrary's PAW files with an added f projector. That projector was set by agreement with VASP, so a repeat in VASP isn't wholly independent. "}, "run_times": ["melt and quench of 2 cells with the learned potential PET-MAD, 64 runs (170 atoms): 2,054 to 5,430 s each on 4 vCPUs (AMD EPYC, Intel Xeon).", "r²SCAN relaxation in our DFT code, 128 runs (170 atoms): 115 to 960 s each on 16 vCPUs (AMD EPYC, Intel Xeon).", "HSE06 single point in our DFT code, 4 runs (170 atoms): 704 to 1,156 s each on 16 vCPUs (AMD EPYC, Intel Xeon)."]}